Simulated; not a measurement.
{"what": "The passage of one W atom through graphene with a six-atom hole (one ring).", "series": ["Metals through graphene with a six-atom hole (one ring) (the metal changes)", "W through openings in graphene (the opening changes)", "W through sheets with a six-atom hole (one ring) (the sheet changes)"], "method": "Plane-wave PAW DFT in our DFT code, with a smooth cutoff about 390 eV, Gaussian smearing of 0.05 eV, a dipole correction and a search for lower electronic states at each minimum and top. Structures, and every value that names no other method, are from r²SCAN+rVV10 on a shifted 2×2 k-mesh, at its own lattice constant. The values of HSE06+rVV10, rev-vdW-DF2, RPBE are single points at those structures, and not their own minima or saddles. HSE06's rVV10 has our DFT code's own fitted damping. RPBE has no dispersion. Each value under energies includes the change that r²SCAN+rVV10 gave on a shifted 4×4 k-mesh. The periodic cell is neutral, with one guest, and the sheet free-standing, with no substrate, metal film or field. Energies are static, with no zero-point or thermal terms, and with collinear spin and no spin–orbit coupling.", "search": "The learned potential PET-MAD-S 1.6 proposed the structures: it dropped the atom on up to ten spots of each face (or of one, where they're alike) and put it at 16 random places in the sheet, all within 3.4 Å of the defect's middle. The minima and tops given here were then relaxed in r²SCAN+rVV10, with every atom free and the cell fixed, the tops by a climbing elastic band. The atom was also dropped into the widest channel in r²SCAN+rVV10 itself. The path is the lowest over all those hops, which may be joined through copies by symmetry. Hops that looked far lower than the highest weren't climbed. No path was tried on which the atom stays behind in place of one of the sheet's, so a lower route may exist. The landings and the path were chosen on the coarser k-mesh. In choosing the deepest minimum, one more within 0.15 eV of the lowest was also compared on the finer one.", "lab_check": "The barriers are unchecked, as we found no measured one for a metal's passage through a known opening. Against related measurements, mostly on supported sheets or bulk crystals, r²SCAN+rVV10 missed two of our marks. Taking a top under the free atom's energy plus 0.3 eV as passable, it gave 4 of 5 reported outcomes (3 of them inferred with DFT's help), but not the only one that was blocked, Au at bilayer silica. For K on graphene it gave a binding 46% (0.46 eV) stronger, and a height just over 7% lower, than those on graphite, against marks of 25% and 7%. It met our marks on 6 bond lengths in graphene's holes (1.2% off on average; 4 are EXAFS fits of N-doped carbon powders) and on adatoms' sites and magnetism (5 of 6 right, but not Co's site).", "known_errors": "The search can miss a lower path or minimum. A second one, with other random starts and twice the effort, moved 5 of 58 random cases' barriers by over 0.1 eV: one down by 0.4 eV (53%), and four up by 8 to 14%. Another learned potential led DFT to a barrier over 0.1 eV lower in 2 of 27 (by 4 to 5%), and to such a deeper minimum in 1 of 28 (by 7% of its binding). Cells about twice as large moved 10 barriers by 0.05 eV on average (1.5% of their mean, but 45% of the smallest), and their binding energies by up to 7%, though the cases that depend most on the k-mesh weren't among them. In 4 cases VASP, on the same structures, differed by up to 0.02 eV in the barrier (at most 8%) and up to 0.13 eV in the binding energy (29% of that one).", "definitions": "A minimum counts if the guest has pulled none of the sheet's atoms from its place and lies within 4.2 Å of the defect's axis, or else only where no other was found. A landing is the lowest such one that an atom dropped from that side relaxed into, which can lie within the sheet, or at which the proposed paths stopped at over 0.5 Å from the middle on that side, if the way from there has the same top. A barrier is the path's top over that landing, so it leaves out the energy to get away again afterwards. The binding energy is the free atom's and the empty sheet's, less that of the deepest minimum that counts, which needn't lie on the path. A height is over the sheet's middle plane, as that lies about the atom. The solid metal is bcc W.", "empty_sheet": {"cell": "C66", "unstrained_lattice_constant_A": 2.455, "faces_are_alike": true, "widest_straight_channel_radius_to_the_nuclei_A": 2.92, "buckling_A": 0.0, "cell_moment_muB": {"r²SCAN+rVV10": 0.0, "HSE06+rVV10": 0.0, "rev-vdW-DF2": 0.0, "RPBE": 0.0}, "work_function_of_the_upper_face_eV": 4.36, "about": "This is the lowest form that was found from starts near the plain cut. One whose atoms have hopped to other sites could be lower.", "largest_move_as_the_opening_relaxed_A": 0.09}, "free_atom_moment_muB": {"r²SCAN+rVV10": 6.0, "HSE06+rVV10": 6.0, "rev-vdW-DF2": 6.0, "RPBE": 6.0}, "outcome": "From above the atom relaxes as far as it does from below, so no barrier was found on the way in. What holds it back is the depth of its minimum. In r²SCAN+rVV10 the opening holds the atom 8.2 eV more tightly than the perfect sheet does, so getting away costs more than passing.", "energies": {"barrier_from_above_eV": {"r²SCAN+rVV10": 0.0}, "binding_energy_eV": {"r²SCAN+rVV10": 8.79, "HSE06+rVV10": 8.92, "rev-vdW-DF2": 10.04, "RPBE": 9.15}, "deepest_minimum_over_the_solid_metal_eV": {"r²SCAN+rVV10": -0.43}, "deepest_minimum_over_an_adatom_on_the_perfect_sheet_eV": {"r²SCAN+rVV10": -8.19, "HSE06+rVV10": -8.37, "rev-vdW-DF2": -9.37, "RPBE": -9.1}}, "agreement": {"binding_energy": "The 4 functionals span 1.25 eV (14% of r²SCAN+rVV10's value), and agree on the sign."}, "landing_from_above": {"height_A": -0.0, "nearest_neighbours_A": {"C": [2.16, 2.19]}, "guest_hirshfeld_moment_muB": 2.66, "guest_bader_charge_e": 1.36, "largest_move_of_a_sheet_atom_A": 0.23, "cell_moment_muB": {"r²SCAN+rVV10": 2.0, "HSE06+rVV10": 2.0, "rev-vdW-DF2": 2.0, "RPBE": 2.0}, "about_the_moments": "On the finer k-mesh r²SCAN+rVV10 gives the cell 2.28 μB, so these moments, and the splitting of any levels, come partly from the coarser one.", "work_function_of_the_upper_face_eV": 4.89}, "structures": {"about": "Cartesian positions in Å, from r²SCAN+rVV10, of the guest and of 24 of the sheet's atoms about its way.", "cell": [[14.728, 0.0, 0.0], [-7.364, 12.755, 0.0], [0.0, 0.0, 14.0]], "empty": ["C -1.22 3.55 0.00", "C 0.00 2.92 0.00", "C -1.23 4.97 0.00", "C 2.46 -2.83 0.00", "C 2.53 -1.46 0.00", "C 2.53 1.46 0.00", "C 3.68 0.71 0.00", "C 1.22 3.55 0.00", "C 2.46 2.83 0.00", "C 3.68 -0.71 0.00", "C -3.69 -3.55 0.00", "C -4.92 -1.42 0.00", "C -4.92 1.42 0.00", "C -3.68 0.71 0.00", "C -1.23 -4.97 0.00", "C -2.46 -2.83 0.00", "C -1.22 -3.55 0.00", "C -3.68 -0.71 0.00", "C -2.53 -1.46 0.00", "C -2.53 1.46 0.00", "C -3.69 3.55 0.00", "C -2.46 2.83 0.00", "C 0.00 -2.92 0.00", "C 1.22 -3.55 0.00"], "landing_from_above": ["W -0.70 -0.03 0.00", "C -1.21 3.47 0.00", "C -0.02 2.70 0.00", "C -1.22 4.91 0.00", "C 2.44 -2.81 0.00", "C 2.53 -1.44 0.01", "C 2.54 1.44 0.01", "C 3.70 0.71 0.01", "C 1.18 3.47 0.00", "C 2.44 2.81 0.00", "C 3.70 -0.71 0.01", "C -3.67 -3.51 0.00", "C -4.92 -1.42 0.00", "C -4.91 1.42 0.00", "C -3.69 0.71 0.00", "C -1.23 -4.91 0.00", "C -2.45 -2.76 0.00", "C -1.21 -3.47 0.00", "C -3.69 -0.71 0.00", "C -2.42 -1.33 0.00", "C -2.42 1.32 0.00", "C -3.67 3.51 0.00", "C -2.45 2.76 0.00", "C -0.03 -2.69 0.00", "C 1.17 -3.47 0.00"]}, "run_times": ["relaxation with r²SCAN+rVV10 in our DFT code (2 atoms): 4 s on 8 vCPUs (AMD EPYC).", "starting structures, relaxed by the learned potential PET-MAD-S 1.6 (66 atoms): 50 s on 4 vCPUs (AMD EPYC).", "r²SCAN+rVV10 relaxations in our DFT code, with searches for lower electronic states, 23 runs (66 to 67 atoms): 136 to 417 s each on 16 vCPUs (AMD EPYC, Intel Xeon).", "a search for resting places and paths, by the learned potential PET-MAD-S 1.6 (67 atoms): 137 s on 8 vCPUs (AMD EPYC).", "single points in our DFT code, with searches for lower electronic states, by r²SCAN+rVV10, rev-vdW-DF2, RPBE, 4 runs (1 to 67 atoms): 28 to 448 s each on 16 vCPUs (AMD EPYC).", "HSE06+rVV10 single point in our DFT code, started from r²SCAN+rVV10's, with searches for lower electronic states, 3 runs (1 to 67 atoms): 19 to 50 s each on one H200.", "r²SCAN+rVV10 relaxation of the solid metal in our DFT code (1 atoms): 7 s on 8 vCPUs (AMD EPYC)."]}